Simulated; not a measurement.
{"formula": "Ca2Sn", "space_group": "Pnma", "property": "Mössbauer parameters", "of": {"nucleus": "119Sn"}, "method": {"name": "r²SCAN", "program": "dft", "known_error": "In our tests its isomer shifts missed 27 measured ones by 0.12 mm/s on average, and its splittings were typically a quarter off, and too large for tin(II)."}, "notes": ["The parameters are for atoms at rest. The splitting has the sign of eQVzz, for the excited nucleus's tabulated quadrupole moment Q of −132 mb (Stone, IAEA, INDC(NDS)-0833, 2021).", "The isomer shift is against CaSnO₃ or SnO₂, from the density at the nucleus by a straight line that is fitted to measured shifts. How well it ranks similar crystals hasn't been tested.", "Spin–orbit coupling is left out, which can move the gradients at and beside Sn. In our tests it moved some heavy elements' by next to nothing, and Bi's in Bi₂Se₃ by over half.", "The remaining notes are on the crystal's structure and ground state.", "The ground state's two gaps alone don't show whether spin–orbit coupling has inverted the bands."], "caution": "The crystal's structure or ground state is in some doubt; see the notes after the results.", "structure": {"cell": {"a": 7.927, "b": 5.068, "c": 9.532}, "sites": [["Ca", "4c", 0.0217, 0.25, 0.1838], ["Ca", "4c", 0.1574, 0.25, 0.5714], ["Sn", "4c", 0.2507, 0.25, 0.8922]], "relaxed_in": "r²SCAN", "starting_structure": "a calculated one from the Materials Project"}, "values": {"sites": {"Sn": {"isomer_shift_mm_per_s": 1.81, "quadrupole_splitting_mm_per_s": -0.19, "Vzz_1e21_V_per_m2": 2.2, "asymmetry": 0.49, "Vzz_axis": "towards a neighbouring Ca"}}}, "ground_state": {"method": "r²SCAN", "program": "dft", "energy_above_hull_meV_per_atom": 0, "magnetic_order": "none"}, "notes_on_the_results": {"notes": ["By Löwdin's projections, Sn's valence shell holds 1.45 s and 3.75 p electrons, of which the p orbital along the axis of Vzz holds 1.25 electrons, and the two across it 1.25 each on average. These counts move charge from anions to cations, so they compare only between sites with like neighbours, and to about 0.03 electron. So small an imbalance says little about the gradient. In a few test crystals an s electron was worth about +3.6 mm/s of shift, and a p electron −0.4.", "The remaining notes are on the crystal's structure and ground state.", "In r²SCAN, a gap as narrow as this crystal's is often half the real one, or less."]}, "run_times": {"this_property": ["r²SCAN single point with electric field gradients (12 atoms, 108 k-points): 9 s on 4 vCPUs (AMD EPYC).", "r²SCAN single point (12 atoms, 108 k-points): 14 s on 4 vCPUs (AMD EPYC).", "Together these used 92 vCPU-seconds."]}}